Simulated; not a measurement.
{"formula": "YMgB4", "space_group": "Pbam", "property": "optical response and colour of a metal", "method": {"name": "r²SCAN", "program": "dft", "known_error": "In our tests on 21 metals, its reflectance near 633 nm missed the measured one by 4 percentage points in the median, but by 19 to 28 in copper, TiN and AuAl₂, and in an earlier test by 38 in VN."}, "notes": ["The spectrum is that of independent particles, without local fields or spin–orbit coupling. The free electrons' damping isn't calculated, but taken as 0.1 eV. The transitions between bands are smeared by 0.1 eV, and their lifetimes, which would smooth peaks and dips, are left out.", "A reflectance is a flat surface's at normal incidence, and the colour is that of its mirror reflection in daylight. They and ε are means over polarisations. The film is free-standing and has that mean ε, and the sunlight is AM1.5G. The sphere is far smaller than the wavelength, and a value for a range is a mean over photon energy.", "The lowest plasmon is taken as the first energy at which ε₁ rises through zero with an ε₂ under 2, or under 5 if that zero is sharp. The strongest peak of energy loss can lie far higher. Over 8 eV ε₁ often grazes zero, so the plasmon can be many eV wide, and another zero could have counted. Its energy hasn't been tested against measurement."], "values": {"unscreened_plasma_energy_of_free_electrons_eV": 4.17, "least_unscreened_plasma_energy_over_polarisations_eV": 2.89, "polarisation_of_plasmon_and_onset": "along c", "lowest_plasmon_eV": 18.32, "interband_onset_eV": null, "reflectance_percent": {"450 nm": 34, "550 nm": 37, "633 nm": 41, "650 nm": 42}, "permittivity_at_633_nm": {"ε1": 4.0, "ε2": 9.9}, "interband_ε2": {"0.5 eV": 16, "0.75 eV": 11, "1 eV": 11, "1.25 eV": 9.9, "1.5 eV": 11, "2 eV": 9.6, "3 eV": 8.5, "5 eV": 8.4}, "colour_CIELAB": {"L*": 67, "a*": 1, "b*": 4, "C*": 4}, "sunlight_absorbed_by_an_opaque_piece_percent": 54, "daylight_through_a_10_nm_film_percent": 41, "width_of_hyperbolic_range_eV": 0.0, "absorption_of_a_small_sphere_in_water_um2_per_um3": {"400 to 700 nm": 18, "700 to 1350 nm": 7.9}, "mean_interband_ε2_from_800_to_2500_nm": 11}, "structure": {"cell": {"a": 6.055, "b": 11.705, "c": 3.653}, "sites": [["Y", "4g", 0.1277, 0.1504, 0], ["Mg", "4g", 0.1371, 0.4105, 0], ["B", "4h", 0.0289, 0.6933, 0.5], ["B", "4h", 0.114, 0.547, 0.5], ["B", "4h", 0.1321, 0.9701, 0.5], ["B", "4h", 0.2072, 0.8119, 0.5]], "relaxed_in": "r²SCAN", "starting_structure": "a calculated one from the Alexandria database"}, "ground_state": {"method": "r²SCAN", "program": "dft", "energy_above_hull_meV_per_atom": 84, "magnetic_order": "none"}, "notes_on_the_results": {"notes": ["The free electrons' plasma energy is 4.17 eV (2.9 along a, 2.9 along b and 6.0 along c). The plasmon is given for light polarised along c, where the crystal conducts best. That polarisation's ε₁ first rises through zero at 2.13 eV, but with an ε₂ of 6.3 that is too damped to count as a plasmon. The lowest zero that is sharp, or has little loss, is the plasmon at 18.32 eV.", "For light polarised along c, the ε₂ of the transitions between bands is already over 1 at 0.3 eV, the lowest energy that is looked at, so no onset is given. A clear window, in which it stays under 1 just above the plasmon, is looked for only where the plasmon lies under 5 eV.", "At 633 nm, by axis, ε is 7.6 + 11i along a, 6.8 + 12i along b and −2.5 + 6.5i along c. Depending on the polarisation, it reflects 38% along a, 40% along b and 45% along c, a contrast of 7 points.", "The absorption of a small sphere of it in water has no strong, clear peak between 0.5 and 5 eV, but rises to 39 μm² per μm³ by 5 eV. The sphere's plasmon needs ε₁ near −3.5 and a small ε₂.", "From 0.69 eV to 2.13 eV, ε₁ is negative for one polarisation and positive for another, and that is the widest of several such stretches. But to count as hyperbolic it has to be larger in size than ε₂ in both, and no such range is 0.05 eV wide. Within that stretch it comes nearest at 1.40 eV, where ε is 7.6 + 13i along a, 9.1 + 11i along b and −8.6 + 10i along c."]}, "run_times": {"this_property": ["r²SCAN single point with independent-particle optics (24 atoms, 240 k-points, 120-point k-mesh for the optics, 174 bands, k·p interpolation between the k-points): 43 s on 16 vCPUs (Intel Xeon)."]}}